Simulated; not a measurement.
{"formula": "YbAg2", "space_group": "Imma", "property": "Bader charges", "method": {"name": "r²SCAN, with Bader's analysis of the density", "program": "our DFT code", "known_error": "In our tests on over 100 crystals, our DFT code's and VASP's mean charges of an element differed by 0.01 e in the median, and by about 0.3 e at most, in perchlorates, where our DFT code's match a calculation with all the electrons."}, "notes": ["A Bader charge is not an oxidation state: in a salt it's usually smaller, and in an alloy it also counts how the atoms share the space.", "Our own script averages the atoms' charges, and gives any maximum of the density on a bond between two like atoms of a non-metal or metalloid to those atoms.", "Electrons between the atoms, as in an electride, count as an atom's unless the density has a maximum there.", "The values leave out spin–orbit coupling.", "The remaining notes are on the crystal's structure and ground state.", "r²SCAN binds trivalent Yb too weakly, by about 0.6 eV for each Yb atom beyond its usual error, and divalent YbCl₂ by 0.4, in our tests against measurement. It also puts Yb's filled 4f levels too high, which narrows the gap of a compound of divalent Yb or closes it."], "caution": "The crystal's structure or ground state is in some doubt; see the notes after the results.", "values": {"mean_charges_e": {"Yb": 1.38, "Ag": -0.69}, "mean_basin_volumes_Å3": {"Yb": 18.0, "Ag": 24.4}}, "structure": {"cell": {"a": 4.641, "b": 7.084, "c": 8.127}, "sites": [["Yb", "4e", 0, 0.25, 0.0441], ["Ag", "8h", 0, 0.0463, 0.6625]], "relaxed_in": "r²SCAN", "starting_structure": "a calculated one from the Materials Project"}, "ground_state": {"method": "r²SCAN", "program": "our DFT code", "energy_above_hull_meV_per_atom": 0, "magnetic_order": "none"}, "notes_on_the_results": {"notes": ["The remaining notes are on the crystal's structure and ground state.", "Only estimates put some other structures of this formula higher, so one may still be lower. They rest partly on a stored DFT result in our DFT code's r²SCAN+D4, shifted by a fit to the scale of our DFT code's r²SCAN, and partly on a structure that a learned potential relaxed, and DFT didn't.", "Spin–orbit coupling takes the ground state's density of states at the Fermi level from 0.57 to 1.26 per eV per atom. So large a change may come from a sharp peak, and is then unreliable."]}, "run_times": {"this_property": ["Our DFT code, r²SCAN single point with Bader charges (6 atoms, 648 k-points): 26 s on 4 vCPUs (AMD EPYC)."]}}